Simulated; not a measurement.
{"material": "amorphous Si₀.₇Sr₀.₃O₁.₇ on GaN", "family": "amorphous insulators on GaN and silicon carbide", "design": {"channel": "GaN", "host": "Si", "guest": "Sr", "share": 0.3, "nitrogen": 0}, "what": "one periodic stack of amorphous Si₀.₇Sr₀.₃O₁.₇ and GaN(0001), with two interfaces", "formula": "Ga120Sr13H18N120O82Si30", "method": "Quenched from the melt with the learned potential PET-MAD, and partly relaxed in r²SCAN with the channel's inner planes held. The barriers use this stack's line-up, HSE06 edges for the channel, and dielectric-dependent PBE0 edges for the vibrating glass. The channel is two mirrored halves, whose backs are capped with hydrogen and face each other across a gap.", "check_against_measurements": {"summary": "Barriers for holes were compared with 18 photoemission values from three groups, mostly of simple oxides on GaN. A change of insulator within one group's values was 0.63 eV off, against 1.03 eV for predicting no change, but among the metal oxides alone it was hardly better than predicting no change. Barriers for electrons failed the same check (1.6 eV off, no better than no change), and oxynitrides, the interface's own dipole and the other properties are unchecked.", "properties": {"barrier for holes": {"bar": "missed, with an error in a change of 0.63 eV, where 0.5 was allowed and predicting no change gives 1.03", "least_change_taken_as_resolved": "0.65 eV"}}, "failed": {"barrier for electrons": "an error in a change of 1.63 eV, against a bar of 0.50 and 1.60 for predicting no change"}}, "known_limit": "Against 12 measured cases on GaN and SiC, ten of this method's conduction edges were within about 0.8 eV, as often high as low. MgO's was about 3 eV too low, and that of an oxide of Al and Ti 1.5 eV too high. So a change in the barrier for electrons between insulators was no better than predicting none.", "caveats": ["By our own rule, a cell is partly crystallised if its cations' strongest Bragg peak is over half a perfect crystal's. Glassy ones have 0.15 to 0.4 of it, and some lie between.", "The hybrid's gaps of these glasses can miss those of real films by about 2 eV either way. Silica's is 9.9 eV against a measured 8.9 (Afanas'ev and Stesmans, 2000), and MgO's barriers on GaN are 2.3 eV for holes and 0.1 for electrons, against a measured 1.2 and 2.8 (Supardan and colleagues, 2019)."], "against_photoemission": "This very pair wasn't compared. In the check's SiO₂ on GaN, the barrier for holes is within 0.1 eV of the median of 2 series of measurements (whose values span 1.2 eV). This design may miss by another amount.", "quench_ps": 13.8, "partly_crystallised": false, "strongest_bragg_peak_of_the_cations": 0.221, "barriers_ev": {"electrons": 3.569, "holes": 1.199}, "r2scan_gap_at_one_k_point_ev": 1.577, "largest_force_left_ev_angstrom": 0.071, "structure_from_learned_potential": {"lattice_angstrom": [[9.567, 5.524, 0.0], [-9.567, 5.524, 0.0], [0.0, 0.0, 47.847]], "sites_fractional": [["Ga", 0.9995, 0.5008, 0.5825], ["Ga", 0.1677, 0.8334, 0.5839], ["Ga", 0.9979, 0.9996, 0.5868], ["Ga", 0.1593, 0.3297, 0.5851], ["Ga", 0.3304, 0.6741, 0.5855], ["Ga", 0.3242, 0.1619, 0.5873], ["Ga", 0.492, 0.5038, 0.5875], ["Ga", 0.6583, 0.8347, 0.5895], ["Ga", 0.5005, 0.004, 0.583], ["Ga", 0.6633, 0.3352, 0.5853], ["Ga", 0.8373, 0.6659, 0.5899], ["Ga", 0.832, 0.1698, 0.5863], ["N", 0.1662, 0.67, 0.5704], ["N", 0.3329, 0.0012, 0.5724], ["N", 0.1627, 0.1643, 0.5721], ["N", 0.3249, 0.502, 0.5731], ["N", 0.5023, 0.8364, 0.5717], ["N", 0.492, 0.3343, 0.575], ["N", 0.6687, 0.6702, 0.5767], ["N", 0.829, 0.9986, 0.5753], ["N", 0.6664, 0.17, 0.5715], ["N", 0.8293, 0.5011, 0.5727], ["N", 0.9975, 0.8316, 0.5731], ["N", 0.9949, 0.3319, 0.5717], ["Ga", 0.1675, 0.6676, 0.5307], ["Ga", 0.333, 0.0003, 0.5316], ["Ga", 0.1661, 0.1658, 0.5319], ["Ga", 0.3319, 0.5002, 0.5322], ["Ga", 0.501, 0.8333, 0.5315], ["Ga", 0.4983, 0.3334, 0.5329], ["Ga", 0.668, 0.6679, 0.5338], ["Ga", 0.8324, 0.9993, 0.5331], ["Ga", 0.6675, 0.1675, 0.5314], ["Ga", 0.8325, 0.5008, 0.532], ["Ga", 0.9988, 0.8325, 0.5324], ["Ga", 0.9993, 0.3326, 0.5314], ["N", 0.0, 0.5, 0.5187], ["N", 0.1667, 0.8333, 0.5187], ["N", 0.0, 0.0, 0.5187], ["N", 0.1667, 0.3333, 0.5187], ["N", 0.3333, 0.6667, 0.5187], ["N", 0.3333, 0.1667, 0.5187], ["N", 0.5, 0.5, 0.5187], ["N", 0.6667, 0.8333, 0.5187], ["N", 0.5, 0.0, 0.5187], ["N", 0.6667, 0.3333, 0.5187], ["N", 0.8333, 0.6667, 0.5187], ["N", 0.8333, 0.1667, 0.5187], ["Ga", 0.0, 0.5, 0.4778], ["Ga", 0.1667, 0.8333, 0.4778], ["Ga", 0.0, 0.0, 0.4778], ["Ga", 0.1667, 0.3333, 0.4778], ["Ga", 0.3333, 0.6667, 0.4778], ["Ga", 0.3333, 0.1667, 0.4778], ["Ga", 0.5, 0.5, 0.4778], ["Ga", 0.6667, 0.8333, 0.4778], ["Ga", 0.5, 0.0, 0.4778], ["Ga", 0.6667, 0.3333, 0.4778], ["Ga", 0.8333, 0.6667, 0.4778], ["Ga", 0.8333, 0.1667, 0.4778], ["N", 0.1667, 0.6667, 0.4645], ["N", 0.3333, 1.0, 0.4645], ["N", 0.1667, 0.1667, 0.4645], ["N", 0.3333, 0.5, 0.4645], ["N", 0.5, 0.8333, 0.4645], ["N", 0.5, 0.3333, 0.4645], ["N", 0.6667, 0.6667, 0.4645], ["N", 0.8333, 1.0, 0.4645], ["N", 0.6667, 0.1667, 0.4645], ["N", 0.8333, 0.5, 0.4645], ["N", 0.0, 0.8333, 0.4645], ["N", 1.0, 0.3333, 0.4645], ["Ga", 0.1667, 0.6667, 0.4236], ["Ga", 0.3333, 1.0, 0.4236], ["Ga", 0.1667, 0.1667, 0.4236], ["Ga", 0.3333, 0.5, 0.4236], ["Ga", 0.5, 0.8333, 0.4236], ["Ga", 0.5, 0.3333, 0.4236], ["Ga", 0.6667, 0.6667, 0.4236], ["Ga", 0.8333, 1.0, 0.4236], ["Ga", 0.6667, 0.1667, 0.4236], ["Ga", 0.8333, 0.5, 0.4236], ["Ga", 0.0, 0.8333, 0.4236], ["Ga", 1.0, 0.3333, 0.4236], ["N", 0.0, 0.5, 0.4102], ["N", 0.1667, 0.8333, 0.4102], ["N", 0.0, 0.0, 0.4102], ["N", 0.1667, 0.3333, 0.4102], ["N", 0.3333, 0.6667, 0.4102], ["N", 0.3333, 0.1667, 0.4102], ["N", 0.5, 0.5, 0.4102], ["N", 0.6667, 0.8333, 0.4102], ["N", 0.5, 0.0, 0.4102], ["N", 0.6667, 0.3333, 0.4102], ["N", 0.8333, 0.6667, 0.4102], ["N", 0.8333, 0.1667, 0.4102], ["Ga", 0.0, 0.5, 0.3693], ["Ga", 0.1667, 0.8333, 0.3693], ["Ga", 0.0, 0.0, 0.3693], ["Ga", 0.1667, 0.3333, 0.3693], ["Ga", 0.3333, 0.6667, 0.3693], ["Ga", 0.3333, 0.1667, 0.3693], ["Ga", 0.5, 0.5, 0.3693], ["Ga", 0.6667, 0.8333, 0.3693], ["Ga", 0.5, 0.0, 0.3693], ["Ga", 0.6667, 0.3333, 0.3693], ["Ga", 0.8333, 0.6667, 0.3693], ["Ga", 0.8333, 0.1667, 0.3693], ["N", 0.1667, 0.6667, 0.3559], ["N", 0.3333, 1.0, 0.3559], ["N", 0.1667, 0.1667, 0.3559], ["N", 0.3333, 0.5, 0.3559], ["N", 0.5, 0.8333, 0.3559], ["N", 0.5, 0.3333, 0.3559], ["N", 0.6667, 0.6667, 0.3559], ["N", 0.8333, 1.0, 0.3559], ["N", 0.6667, 0.1667, 0.3559], ["N", 0.8333, 0.5, 0.3559], ["N", 0.0, 0.8333, 0.3559], ["N", 1.0, 0.3333, 0.3559], ["H", 0.3333, 1.0, 0.3346], ["H", 0.1667, 0.1667, 0.3346], ["H", 0.3333, 0.5, 0.3346], ["H", 0.5, 0.8333, 0.3346], ["H", 0.6667, 0.6667, 0.3346], ["H", 0.6667, 0.1667, 0.3346], ["H", 0.8333, 0.5, 0.3346], ["H", 0.0, 0.8333, 0.3346], ["H", 1.0, 0.3333, 0.3346], ["Ga", 0.008, 0.4995, 0.0004], ["Ga", 0.1579, 0.828, 0.9996], ["Ga", 0.9844, 0.9875, 0.9984], ["Ga", 0.165, 0.3292, 0.9986], ["Ga", 0.3318, 0.6647, 0.0014], ["Ga", 0.3358, 0.1682, 0.9955], ["Ga", 0.513, 0.5021, 0.0019], ["Ga", 0.6633, 0.834, 0.0023], ["Ga", 0.4983, 0.9973, 0.9988], ["Ga", 0.6736, 0.3307, 0.0013], ["Ga", 0.8236, 0.6614, 0.0003], ["Ga", 0.8394, 0.1688, 0.0001], ["N", 0.1698, 0.6696, 0.0141], ["N", 0.3299, 0.9988, 0.0108], ["N", 0.1614, 0.156, 0.0105], ["N", 0.339, 0.4998, 0.0125], ["N", 0.4963, 0.8312, 0.014], ["N", 0.5016, 0.3302, 0.0126], ["N", 0.6658, 0.6721, 0.0155], ["N", 0.8285, 0.9981, 0.0144], ["N", 0.6672, 0.1607, 0.013], ["N", 0.8412, 0.5023, 0.0136], ["N", 0.9928, 0.8276, 0.0137], ["N", 0.0045, 0.3335, 0.0146], ["Ga", 0.1668, 0.6674, 0.0545], ["Ga", 0.3327, 0.0001, 0.0528], ["Ga", 0.1659, 0.1644, 0.0526], ["Ga", 0.3337, 0.4999, 0.054], ["Ga", 0.4995, 0.8333, 0.0546], ["Ga", 0.4994, 0.3319, 0.054], ["Ga", 0.6671, 0.6677, 0.0555], ["Ga", 0.8336, 0.0002, 0.0546], ["Ga", 0.667, 0.1652, 0.054], ["Ga", 0.8354, 0.5011, 0.0543], ["Ga", 0.9991, 0.8329, 0.0541], ["Ga", 0.0009, 0.3334, 0.0546], ["N", 0.0, 0.5, 0.0677], ["N", 0.1667, 0.8333, 0.0677], ["N", 0.0, 0.0, 0.0677], ["N", 0.1667, 0.3333, 0.0677], ["N", 0.3333, 0.6667, 0.0677], ["N", 0.3333, 0.1667, 0.0677], ["N", 0.5, 0.5, 0.0677], ["N", 0.6667, 0.8333, 0.0677], ["N", 0.5, 0.0, 0.0677], ["N", 0.6667, 0.3333, 0.0677], ["N", 0.8333, 0.6667, 0.0677], ["N", 0.8333, 0.1667, 0.0677], ["Ga", 0.0, 0.5, 0.1086], ["Ga", 0.1667, 0.8333, 0.1086], ["Ga", 0.0, 0.0, 0.1086], ["Ga", 0.1667, 0.3333, 0.1086], ["Ga", 0.3333, 0.6667, 0.1086], ["Ga", 0.3333, 0.1667, 0.1086], ["Ga", 0.5, 0.5, 0.1086], ["Ga", 0.6667, 0.8333, 0.1086], ["Ga", 0.5, 0.0, 0.1086], ["Ga", 0.6667, 0.3333, 0.1086], ["Ga", 0.8333, 0.6667, 0.1086], ["Ga", 0.8333, 0.1667, 0.1086], ["N", 0.1667, 0.6667, 0.1219], ["N", 0.3333, 1.0, 0.1219], ["N", 0.1667, 0.1667, 0.1219], ["N", 0.3333, 0.5, 0.1219], ["N", 0.5, 0.8333, 0.1219], ["N", 0.5, 0.3333, 0.1219], ["N", 0.6667, 0.6667, 0.1219], ["N", 0.8333, 1.0, 0.1219], ["N", 0.6667, 0.1667, 0.1219], ["N", 0.8333, 0.5, 0.1219], ["N", 0.0, 0.8333, 0.1219], ["N", 1.0, 0.3333, 0.1219], ["Ga", 0.1667, 0.6667, 0.1628], ["Ga", 0.3333, 1.0, 0.1628], ["Ga", 0.1667, 0.1667, 0.1628], ["Ga", 0.3333, 0.5, 0.1628], ["Ga", 0.5, 0.8333, 0.1628], ["Ga", 0.5, 0.3333, 0.1628], ["Ga", 0.6667, 0.6667, 0.1628], ["Ga", 0.8333, 1.0, 0.1628], ["Ga", 0.6667, 0.1667, 0.1628], ["Ga", 0.8333, 0.5, 0.1628], ["Ga", 0.0, 0.8333, 0.1628], ["Ga", 1.0, 0.3333, 0.1628], ["N", 0.0, 0.5, 0.1762], ["N", 0.1667, 0.8333, 0.1762], ["N", 0.0, 0.0, 0.1762], ["N", 0.1667, 0.3333, 0.1762], ["N", 0.3333, 0.6667, 0.1762], ["N", 0.3333, 0.1667, 0.1762], ["N", 0.5, 0.5, 0.1762], ["N", 0.6667, 0.8333, 0.1762], ["N", 0.5, 0.0, 0.1762], ["N", 0.6667, 0.3333, 0.1762], ["N", 0.8333, 0.6667, 0.1762], ["N", 0.8333, 0.1667, 0.1762], ["Ga", 0.0, 0.5, 0.2171], ["Ga", 0.1667, 0.8333, 0.2171], ["Ga", 0.0, 0.0, 0.2171], ["Ga", 0.1667, 0.3333, 0.2171], ["Ga", 0.3333, 0.6667, 0.2171], ["Ga", 0.3333, 0.1667, 0.2171], ["Ga", 0.5, 0.5, 0.2171], ["Ga", 0.6667, 0.8333, 0.2171], ["Ga", 0.5, 0.0, 0.2171], ["Ga", 0.6667, 0.3333, 0.2171], ["Ga", 0.8333, 0.6667, 0.2171], ["Ga", 0.8333, 0.1667, 0.2171], ["N", 0.1667, 0.6667, 0.2305], ["N", 0.3333, 1.0, 0.2305], ["N", 0.1667, 0.1667, 0.2305], ["N", 0.3333, 0.5, 0.2305], ["N", 0.5, 0.8333, 0.2305], ["N", 0.5, 0.3333, 0.2305], ["N", 0.6667, 0.6667, 0.2305], ["N", 0.8333, 1.0, 0.2305], ["N", 0.6667, 0.1667, 0.2305], ["N", 0.8333, 0.5, 0.2305], ["N", 0.0, 0.8333, 0.2305], ["N", 1.0, 0.3333, 0.2305], ["H", 0.3333, 1.0, 0.2518], ["H", 0.1667, 0.1667, 0.2518], ["H", 0.3333, 0.5, 0.2518], ["H", 0.5, 0.8333, 0.2518], ["H", 0.6667, 0.6667, 0.2518], ["H", 0.6667, 0.1667, 0.2518], ["H", 0.8333, 0.5, 0.2518], ["H", 0.0, 0.8333, 0.2518], ["H", 1.0, 0.3333, 0.2518], ["O", 0.4376, 0.2097, 0.7544], ["O", 0.8093, 0.0033, 0.9248], ["O", 0.8825, 0.2257, 0.7042], ["O", 0.0714, 0.3916, 0.6641], ["Sr", 0.369, 0.2843, 0.8007], ["O", 0.8913, 0.3056, 0.8198], ["Sr", 0.0747, 0.3088, 0.7358], ["Si", 0.0257, 0.6562, 0.6351], ["O", 0.9765, 0.4674, 0.7673], ["O", 0.6301, 0.8135, 0.9608], ["O", 0.366, 0.2433, 0.8561], ["O", 0.9087, 0.9139, 0.6982], ["O", 0.1398, 0.6583, 0.9218], ["O", 0.6285, 0.4185, 0.8063], ["Si", 0.7255, 0.5488, 0.7875], ["O", 0.9207, 0.1693, 0.9668], ["Si", 0.6723, 0.1852, 0.6357], ["Sr", 0.8031, 0.9925, 0.6627], ["O", 0.6639, 0.2597, 0.7213], ["O", 0.2735, 0.1001, 0.6236], ["O", 0.0265, 0.7197, 0.7445], ["O", 0.263, 0.5779, 0.7589], ["O", 0.0757, 0.6393, 0.6669], ["Si", 0.8198, 0.1473, 0.8309], ["Sr", 0.9259, 0.8367, 0.8257], ["O", 0.7654, 0.5091, 0.7565], ["O", 0.8168, 0.6219, 0.8759], ["Si", 0.8723, 0.7616, 0.8934], ["Si", 0.3122, 0.6238, 0.7282], ["Sr", 0.8801, 0.6806, 0.7044], ["O", 0.3959, 0.7922, 0.7206], ["O", 0.6352, 0.0089, 0.7079], ["O", 0.1016, 0.2656, 0.6203], ["Si", 0.1363, 0.973, 0.6371], ["O", 0.0513, 0.147, 0.6707], ["O", 0.7239, 0.3393, 0.9649], ["Si", 0.5251, 0.5236, 0.708], ["O", 0.5001, 0.8188, 0.9139], ["O", 0.8773, 0.6461, 0.6284], ["Si", 0.9774, 0.1066, 0.7863], ["Sr", 0.8534, 0.3742, 0.8782], ["O", 0.248, 0.3431, 0.9648], ["O", 0.5413, 0.0036, 0.7689], ["O", 0.5383, 0.5667, 0.6745], ["O", 0.5035, 0.9647, 0.9614], ["O", 0.8737, 0.1259, 0.7647], ["O", 0.3895, 0.1848, 0.9581], ["O", 0.6752, 0.1826, 0.6692], ["Si", 0.4636, 0.1837, 0.8688], ["O", 0.5273, 0.0337, 0.6241], ["O", 0.7568, 0.7516, 0.9178], ["O", 0.6111, 0.8522, 0.6289], ["O", 0.6608, 0.3118, 0.6232], ["Sr", 0.723, 0.8769, 0.75], ["O", 0.0708, 0.1981, 0.9223], ["Si", 0.1945, 0.5773, 0.9418], ["O", 0.8755, 0.5708, 0.9352], ["Sr", 0.1542, 0.4829, 0.8019], ["Sr", 0.5781, 0.4904, 0.8593], ["O", 0.3365, 0.3142, 0.9161], ["O", 0.1373, 0.8259, 0.6254], ["O", 0.0862, 0.4959, 0.9663], ["Si", 0.498, 0.2251, 0.724], ["O", 0.9094, 0.0729, 0.8186], ["O", 0.1477, 0.8689, 0.8442], ["O", 0.2941, 0.36, 0.66], ["Si", 0.524, 0.9324, 0.7984], ["O", 0.4207, 0.0558, 0.7093], ["Sr", 0.7248, 0.2504, 0.7779], ["O", 0.1346, 0.9652, 0.671], ["O", 0.1547, 0.1158, 0.7195], ["O", 0.6229, 0.2994, 0.8669], ["O", 0.6709, 0.6619, 0.787], ["O", 0.596, 0.3928, 0.9255], ["O", 0.1731, 0.5581, 0.7073], ["O", 0.021, 0.8099, 0.9111], ["O", 0.8978, 0.6353, 0.7957], ["O", 0.4481, 0.8899, 0.6695], ["O", 0.9775, 0.9639, 0.7781], ["Si", 0.9399, 0.5885, 0.7647], ["O", 0.6454, 0.7283, 0.8389], ["Si", 0.0688, 0.038, 0.6928], ["Sr", 0.6725, 0.9037, 0.8777], ["O", 0.6866, 0.5587, 0.9704], ["Si", 0.4654, 0.9363, 0.7027], ["Si", 0.1617, 0.5525, 0.6736], ["O", 0.4632, 0.5478, 0.6226], ["Si", 0.2179, 0.3332, 0.9321], ["O", 0.372, 0.8626, 0.8149], ["Si", 0.0336, 0.708, 0.9344], ["Si", 0.4383, 0.2549, 0.9279], ["Si", 0.9132, 0.1721, 0.933], ["Si", 0.4077, 0.5228, 0.6539], ["O", 0.1292, 0.2511, 0.7855], ["O", 0.9928, 0.9626, 0.625], ["O", 0.6568, 0.0489, 0.818], ["O", 0.2883, 0.0413, 0.8039], ["Si", 0.7803, 0.8646, 0.9422], ["O", 0.5509, 0.7992, 0.7933], ["O", 0.4159, 0.1442, 0.9029], ["O", 0.0457, 0.5416, 0.619], ["O", 0.3891, 0.5346, 0.7183], ["O", 0.2257, 0.4779, 0.922], ["O", 0.0968, 0.7837, 0.9633], ["Sr", 0.2, 0.9795, 0.7568], ["Si", 0.726, 0.182, 0.7018], ["Si", 0.4941, 0.8319, 0.9461], ["O", 0.3427, 0.7696, 0.6185], ["O", 0.4155, 0.0353, 0.8538], ["Si", 0.5586, 0.6739, 0.8101], ["O", 0.3194, 0.6057, 0.6608], ["O", 0.8108, 0.1374, 0.8639], ["Si", 0.2973, 0.9498, 0.8291], ["O", 0.4146, 0.5298, 0.8138], ["O", 0.6637, 0.6451, 0.7218], ["O", 0.9082, 0.8971, 0.8748], ["O", 0.8007, 0.1654, 0.6247], ["O", 0.3459, 0.6883, 0.9595], ["Si", 0.1297, 0.291, 0.6529], ["Sr", 0.1555, 0.052, 0.8844], ["Si", 0.4753, 0.8703, 0.637], ["O", 0.8776, 0.2766, 0.9187], ["O", 0.5015, 0.3621, 0.7084], ["O", 0.8934, 0.8853, 0.9655], ["Si", 0.7223, 0.4648, 0.9484]]}, "structure_after_r2scan": {"lattice_angstrom": [[9.567, 5.524, 0.0], [-9.567, 5.524, 0.0], [0.0, 0.0, 47.847]], "sites_fractional": [["Ga", 0.0008, 0.5005, 0.5831], ["Ga", 0.169, 0.8334, 0.5842], ["Ga", 0.9996, 0.9994, 0.587], ["Ga", 0.1611, 0.3298, 0.586], ["Ga", 0.3319, 0.6746, 0.5857], ["Ga", 0.3262, 0.1624, 0.5873], ["Ga", 0.4939, 0.5039, 0.5883], ["Ga", 0.6602, 0.8341, 0.5891], ["Ga", 0.5021, 0.0041, 0.5833], ["Ga", 0.665, 0.3351, 0.5858], ["Ga", 0.8397, 0.6657, 0.5901], ["Ga", 0.8336, 0.169, 0.5863], ["N", 0.1675, 0.6701, 0.5706], ["N", 0.3343, 0.0009, 0.5725], ["N", 0.1639, 0.1648, 0.5723], ["N", 0.3271, 0.5024, 0.5736], ["N", 0.5037, 0.8369, 0.5716], ["N", 0.494, 0.3347, 0.5752], ["N", 0.6703, 0.6694, 0.5767], ["N", 0.8309, 0.9983, 0.575], ["N", 0.6677, 0.1699, 0.5716], ["N", 0.8309, 0.5007, 0.5728], ["N", 0.9993, 0.8318, 0.5731], ["N", 0.9971, 0.332, 0.5721], ["Ga", 0.1675, 0.6676, 0.5309], ["Ga", 0.3332, 0.0003, 0.5317], ["Ga", 0.1662, 0.1661, 0.5321], ["Ga", 0.3321, 0.5002, 0.5326], ["Ga", 0.501, 0.8335, 0.5316], ["Ga", 0.4986, 0.3335, 0.5331], ["Ga", 0.6682, 0.6676, 0.5339], ["Ga", 0.8327, 0.9993, 0.5331], ["Ga", 0.6676, 0.1676, 0.5315], ["Ga", 0.8327, 0.5008, 0.5322], ["Ga", 0.999, 0.8325, 0.5325], ["Ga", 0.9997, 0.3327, 0.5317], ["N", 0.0, 0.5, 0.5187], ["N", 0.1667, 0.8333, 0.5187], ["N", 0.0, 0.0, 0.5187], ["N", 0.1667, 0.3333, 0.5187], ["N", 0.3333, 0.6667, 0.5187], ["N", 0.3333, 0.1667, 0.5187], ["N", 0.5, 0.5, 0.5187], ["N", 0.6667, 0.8333, 0.5187], ["N", 0.5, 0.0, 0.5187], ["N", 0.6667, 0.3333, 0.5187], ["N", 0.8333, 0.6667, 0.5187], ["N", 0.8333, 0.1667, 0.5187], ["Ga", 0.0, 0.5, 0.4778], ["Ga", 0.1667, 0.8333, 0.4778], ["Ga", 0.0, 0.0, 0.4778], ["Ga", 0.1667, 0.3333, 0.4778], ["Ga", 0.3333, 0.6667, 0.4778], ["Ga", 0.3333, 0.1667, 0.4778], ["Ga", 0.5, 0.5, 0.4778], ["Ga", 0.6667, 0.8333, 0.4778], ["Ga", 0.5, 0.0, 0.4778], ["Ga", 0.6667, 0.3333, 0.4778], ["Ga", 0.8333, 0.6667, 0.4778], ["Ga", 0.8333, 0.1667, 0.4778], ["N", 0.1667, 0.6667, 0.4645], ["N", 0.3333, 1.0, 0.4645], ["N", 0.1667, 0.1667, 0.4645], ["N", 0.3333, 0.5, 0.4645], ["N", 0.5, 0.8333, 0.4645], ["N", 0.5, 0.3333, 0.4645], ["N", 0.6667, 0.6667, 0.4645], ["N", 0.8333, 1.0, 0.4645], ["N", 0.6667, 0.1667, 0.4645], ["N", 0.8333, 0.5, 0.4645], ["N", 0.0, 0.8333, 0.4645], ["N", 1.0, 0.3333, 0.4645], ["Ga", 0.1667, 0.6667, 0.4236], ["Ga", 0.3333, 1.0, 0.4236], ["Ga", 0.1667, 0.1667, 0.4236], ["Ga", 0.3333, 0.5, 0.4236], ["Ga", 0.5, 0.8333, 0.4236], ["Ga", 0.5, 0.3333, 0.4236], ["Ga", 0.6667, 0.6667, 0.4236], ["Ga", 0.8333, 1.0, 0.4236], ["Ga", 0.6667, 0.1667, 0.4236], ["Ga", 0.8333, 0.5, 0.4236], ["Ga", 0.0, 0.8333, 0.4236], ["Ga", 1.0, 0.3333, 0.4236], ["N", 0.0, 0.5, 0.4102], ["N", 0.1667, 0.8333, 0.4102], ["N", 0.0, 0.0, 0.4102], ["N", 0.1667, 0.3333, 0.4102], ["N", 0.3333, 0.6667, 0.4102], ["N", 0.3333, 0.1667, 0.4102], ["N", 0.5, 0.5, 0.4102], ["N", 0.6667, 0.8333, 0.4102], ["N", 0.5, 0.0, 0.4102], ["N", 0.6667, 0.3333, 0.4102], ["N", 0.8333, 0.6667, 0.4102], ["N", 0.8333, 0.1667, 0.4102], ["Ga", 0.0, 0.5, 0.3693], ["Ga", 0.1667, 0.8333, 0.3693], ["Ga", 0.0, 0.0, 0.3693], ["Ga", 0.1667, 0.3333, 0.3693], ["Ga", 0.3333, 0.6667, 0.3693], ["Ga", 0.3333, 0.1667, 0.3693], ["Ga", 0.5, 0.5, 0.3693], ["Ga", 0.6667, 0.8333, 0.3693], ["Ga", 0.5, 0.0, 0.3693], ["Ga", 0.6667, 0.3333, 0.3693], ["Ga", 0.8333, 0.6667, 0.3693], ["Ga", 0.8333, 0.1667, 0.3693], ["N", 0.1667, 0.6667, 0.3559], ["N", 0.3333, 1.0, 0.3559], ["N", 0.1667, 0.1667, 0.3559], ["N", 0.3333, 0.5, 0.3559], ["N", 0.5, 0.8333, 0.3559], ["N", 0.5, 0.3333, 0.3559], ["N", 0.6667, 0.6667, 0.3559], ["N", 0.8333, 1.0, 0.3559], ["N", 0.6667, 0.1667, 0.3559], ["N", 0.8333, 0.5, 0.3559], ["N", 0.0, 0.8333, 0.3559], ["N", 1.0, 0.3333, 0.3559], ["H", 0.3333, 1.0, 0.3346], ["H", 0.1667, 0.1667, 0.3346], ["H", 0.3333, 0.5, 0.3346], ["H", 0.5, 0.8333, 0.3346], ["H", 0.6667, 0.6667, 0.3346], ["H", 0.6667, 0.1667, 0.3346], ["H", 0.8333, 0.5, 0.3346], ["H", 0.0, 0.8333, 0.3346], ["H", 1.0, 0.3333, 0.3346], ["Ga", 0.0102, 0.5, 0.0004], ["Ga", 0.1591, 0.8287, 0.0], ["Ga", 0.9861, 0.9888, 0.9984], ["Ga", 0.1662, 0.3302, 0.9986], ["Ga", 0.3329, 0.6656, 0.0014], ["Ga", 0.3372, 0.1692, 0.9961], ["Ga", 0.5123, 0.5029, 0.0021], ["Ga", 0.6648, 0.8346, 0.0022], ["Ga", 0.4997, 0.9981, 0.9986], ["Ga", 0.6741, 0.3315, 0.0011], ["Ga", 0.8248, 0.6616, 0.0004], ["Ga", 0.8402, 0.1697, 0.0], ["N", 0.1711, 0.6702, 0.0143], ["N", 0.3315, 0.9994, 0.011], ["N", 0.1628, 0.157, 0.0107], ["N", 0.3393, 0.5008, 0.0126], ["N", 0.4979, 0.8319, 0.0139], ["N", 0.5031, 0.332, 0.0128], ["N", 0.6666, 0.6724, 0.0155], ["N", 0.8297, 0.9989, 0.0143], ["N", 0.668, 0.1617, 0.013], ["N", 0.8426, 0.5026, 0.0135], ["N", 0.9935, 0.8283, 0.0137], ["N", 0.0055, 0.3338, 0.0147], ["Ga", 0.1669, 0.6673, 0.0546], ["Ga", 0.333, 0.0002, 0.0529], ["Ga", 0.1659, 0.1645, 0.0526], ["Ga", 0.3337, 0.5, 0.054], ["Ga", 0.4996, 0.8334, 0.0545], ["Ga", 0.4997, 0.3322, 0.0541], ["Ga", 0.6671, 0.6678, 0.0555], ["Ga", 0.8336, 0.0003, 0.0545], ["Ga", 0.6671, 0.1653, 0.0539], ["Ga", 0.8356, 0.5011, 0.0541], ["Ga", 0.999, 0.833, 0.054], ["Ga", 0.0009, 0.3335, 0.0545], ["N", 0.0, 0.5, 0.0677], ["N", 0.1667, 0.8333, 0.0677], ["N", 0.0, 0.0, 0.0677], ["N", 0.1667, 0.3333, 0.0677], ["N", 0.3333, 0.6667, 0.0677], ["N", 0.3333, 0.1667, 0.0677], ["N", 0.5, 0.5, 0.0677], ["N", 0.6667, 0.8333, 0.0677], ["N", 0.5, 0.0, 0.0677], ["N", 0.6667, 0.3333, 0.0677], ["N", 0.8333, 0.6667, 0.0677], ["N", 0.8333, 0.1667, 0.0677], ["Ga", 0.0, 0.5, 0.1086], ["Ga", 0.1667, 0.8333, 0.1086], ["Ga", 0.0, 0.0, 0.1086], ["Ga", 0.1667, 0.3333, 0.1086], ["Ga", 0.3333, 0.6667, 0.1086], ["Ga", 0.3333, 0.1667, 0.1086], ["Ga", 0.5, 0.5, 0.1086], ["Ga", 0.6667, 0.8333, 0.1086], ["Ga", 0.5, 0.0, 0.1086], ["Ga", 0.6667, 0.3333, 0.1086], ["Ga", 0.8333, 0.6667, 0.1086], ["Ga", 0.8333, 0.1667, 0.1086], ["N", 0.1667, 0.6667, 0.1219], ["N", 0.3333, 1.0, 0.1219], ["N", 0.1667, 0.1667, 0.1219], ["N", 0.3333, 0.5, 0.1219], ["N", 0.5, 0.8333, 0.1219], ["N", 0.5, 0.3333, 0.1219], ["N", 0.6667, 0.6667, 0.1219], ["N", 0.8333, 1.0, 0.1219], ["N", 0.6667, 0.1667, 0.1219], ["N", 0.8333, 0.5, 0.1219], ["N", 0.0, 0.8333, 0.1219], ["N", 1.0, 0.3333, 0.1219], ["Ga", 0.1667, 0.6667, 0.1628], ["Ga", 0.3333, 1.0, 0.1628], ["Ga", 0.1667, 0.1667, 0.1628], ["Ga", 0.3333, 0.5, 0.1628], ["Ga", 0.5, 0.8333, 0.1628], ["Ga", 0.5, 0.3333, 0.1628], ["Ga", 0.6667, 0.6667, 0.1628], ["Ga", 0.8333, 1.0, 0.1628], ["Ga", 0.6667, 0.1667, 0.1628], ["Ga", 0.8333, 0.5, 0.1628], ["Ga", 0.0, 0.8333, 0.1628], ["Ga", 1.0, 0.3333, 0.1628], ["N", 0.0, 0.5, 0.1762], ["N", 0.1667, 0.8333, 0.1762], ["N", 0.0, 0.0, 0.1762], ["N", 0.1667, 0.3333, 0.1762], ["N", 0.3333, 0.6667, 0.1762], ["N", 0.3333, 0.1667, 0.1762], ["N", 0.5, 0.5, 0.1762], ["N", 0.6667, 0.8333, 0.1762], ["N", 0.5, 0.0, 0.1762], ["N", 0.6667, 0.3333, 0.1762], ["N", 0.8333, 0.6667, 0.1762], ["N", 0.8333, 0.1667, 0.1762], ["Ga", 0.0, 0.5, 0.2171], ["Ga", 0.1667, 0.8333, 0.2171], ["Ga", 0.0, 0.0, 0.2171], ["Ga", 0.1667, 0.3333, 0.2171], ["Ga", 0.3333, 0.6667, 0.2171], ["Ga", 0.3333, 0.1667, 0.2171], ["Ga", 0.5, 0.5, 0.2171], ["Ga", 0.6667, 0.8333, 0.2171], ["Ga", 0.5, 0.0, 0.2171], ["Ga", 0.6667, 0.3333, 0.2171], ["Ga", 0.8333, 0.6667, 0.2171], ["Ga", 0.8333, 0.1667, 0.2171], ["N", 0.1667, 0.6667, 0.2305], ["N", 0.3333, 1.0, 0.2305], ["N", 0.1667, 0.1667, 0.2305], ["N", 0.3333, 0.5, 0.2305], ["N", 0.5, 0.8333, 0.2305], ["N", 0.5, 0.3333, 0.2305], ["N", 0.6667, 0.6667, 0.2305], ["N", 0.8333, 1.0, 0.2305], ["N", 0.6667, 0.1667, 0.2305], ["N", 0.8333, 0.5, 0.2305], ["N", 0.0, 0.8333, 0.2305], ["N", 1.0, 0.3333, 0.2305], ["H", 0.3333, 1.0, 0.2518], ["H", 0.1667, 0.1667, 0.2518], ["H", 0.3333, 0.5, 0.2518], ["H", 0.5, 0.8333, 0.2518], ["H", 0.6667, 0.6667, 0.2518], ["H", 0.6667, 0.1667, 0.2518], ["H", 0.8333, 0.5, 0.2518], ["H", 0.0, 0.8333, 0.2518], ["H", 1.0, 0.3333, 0.2518], ["O", 0.4464, 0.2032, 0.7544], ["O", 0.8098, 0.0091, 0.9247], ["O", 0.8918, 0.2295, 0.7062], ["O", 0.0774, 0.3927, 0.6658], ["Sr", 0.3986, 0.2829, 0.8018], ["O", 0.9147, 0.303, 0.82], ["Sr", 0.0893, 0.2975, 0.7355], ["Si", 0.0293, 0.6569, 0.6357], ["O", 0.9947, 0.456, 0.7663], ["O", 0.6357, 0.817, 0.9608], ["O", 0.3802, 0.2441, 0.8577], ["O", 0.9144, 0.9077, 0.6974], ["O", 0.1445, 0.6584, 0.9221], ["O", 0.6558, 0.3917, 0.8024], ["Si", 0.754, 0.5393, 0.7892], ["O", 0.9199, 0.1742, 0.9666], ["Si", 0.678, 0.1847, 0.636], ["Sr", 0.8087, 0.984, 0.6623], ["O", 0.6715, 0.2597, 0.7214], ["O", 0.2787, 0.102, 0.6235], ["O", 0.0579, 0.7212, 0.7467], ["O", 0.2861, 0.5972, 0.7608], ["O", 0.0829, 0.6414, 0.6672], ["Si", 0.8524, 0.1476, 0.8323], ["Sr", 0.9465, 0.8266, 0.8267], ["O", 0.7979, 0.5258, 0.7563], ["O", 0.8286, 0.6258, 0.8774], ["Si", 0.8827, 0.7686, 0.8937], ["Si", 0.3198, 0.6247, 0.7291], ["Sr", 0.8795, 0.6774, 0.7115], ["O", 0.4146, 0.7921, 0.7202], ["O", 0.6462, 0.011, 0.708], ["O", 0.1089, 0.2701, 0.6215], ["Si", 0.1421, 0.9748, 0.6371], ["O", 0.0555, 0.1466, 0.6719], ["O", 0.7212, 0.3391, 0.9646], ["Si", 0.5239, 0.519, 0.7096], ["O", 0.5054, 0.8179, 0.9138], ["O", 0.8816, 0.6478, 0.6284], ["Si", 0.0039, 0.0987, 0.787], ["Sr", 0.8709, 0.3797, 0.8759], ["O", 0.2523, 0.343, 0.9652], ["O", 0.5737, 0.9917, 0.7719], ["O", 0.542, 0.5688, 0.6764], ["O", 0.5078, 0.966, 0.9613], ["O", 0.8952, 0.1122, 0.7658], ["O", 0.3939, 0.1854, 0.9589], ["O", 0.6854, 0.1845, 0.6694], ["Si", 0.4825, 0.1909, 0.8702], ["O", 0.5323, 0.0335, 0.6244], ["O", 0.7639, 0.7579, 0.9176], ["O", 0.6163, 0.8512, 0.6282], ["O", 0.6664, 0.3115, 0.6235], ["Sr", 0.7085, 0.8815, 0.7502], ["O", 0.0717, 0.2017, 0.9229], ["Si", 0.2009, 0.5786, 0.9419], ["O", 0.8808, 0.5727, 0.936], ["Sr", 0.1773, 0.4705, 0.8016], ["Sr", 0.575, 0.4984, 0.8726], ["O", 0.337, 0.309, 0.9164], ["O", 0.1411, 0.8268, 0.6255], ["O", 0.0951, 0.4972, 0.9669], ["Si", 0.5055, 0.223, 0.7239], ["O", 0.9422, 0.0751, 0.8199], ["O", 0.1794, 0.8819, 0.8466], ["O", 0.2988, 0.3592, 0.6617], ["Si", 0.5526, 0.9242, 0.8022], ["O", 0.4303, 0.0533, 0.7091], ["Sr", 0.7495, 0.2447, 0.7784], ["O", 0.1442, 0.9683, 0.6707], ["O", 0.1589, 0.1069, 0.7201], ["O", 0.6388, 0.3147, 0.8701], ["O", 0.7042, 0.6534, 0.7955], ["O", 0.5956, 0.4009, 0.9262], ["O", 0.1804, 0.5645, 0.7085], ["O", 0.0285, 0.8149, 0.9123], ["O", 0.9262, 0.619, 0.7979], ["O", 0.4608, 0.8896, 0.6694], ["O", 0.0104, 0.958, 0.7813], ["Si", 0.9694, 0.5855, 0.7655], ["O", 0.6425, 0.7151, 0.8453], ["Si", 0.0741, 0.0335, 0.6929], ["Sr", 0.6763, 0.9133, 0.8766], ["O", 0.6919, 0.5626, 0.9705], ["Si", 0.4765, 0.9358, 0.7024], ["Si", 0.168, 0.5549, 0.6748], ["O", 0.4682, 0.5435, 0.6239], ["Si", 0.2205, 0.3325, 0.9325], ["O", 0.4035, 0.8626, 0.8191], ["Si", 0.0387, 0.7091, 0.9347], ["Si", 0.4425, 0.2543, 0.9287], ["Si", 0.9143, 0.1781, 0.9326], ["Si", 0.4125, 0.5216, 0.6552], ["O", 0.1534, 0.2456, 0.7848], ["O", 0.9979, 0.965, 0.6253], ["O", 0.6851, 0.0386, 0.8219], ["O", 0.3247, 0.0411, 0.8047], ["Si", 0.7856, 0.8714, 0.9418], ["O", 0.5773, 0.7899, 0.797], ["O", 0.4292, 0.1463, 0.9042], ["O", 0.0472, 0.5412, 0.6194], ["O", 0.381, 0.5197, 0.7193], ["O", 0.2352, 0.4805, 0.9222], ["O", 0.1005, 0.7818, 0.9639], ["Sr", 0.219, 0.9766, 0.7584], ["Si", 0.7362, 0.1843, 0.702], ["Si", 0.4994, 0.8338, 0.9459], ["O", 0.3467, 0.7683, 0.6189], ["O", 0.4499, 0.0466, 0.8553], ["Si", 0.5783, 0.6624, 0.8146], ["O", 0.3249, 0.6058, 0.6617], ["O", 0.8469, 0.1468, 0.8654], ["Si", 0.3293, 0.9548, 0.8312], ["O", 0.4326, 0.5189, 0.8149], ["O", 0.6559, 0.6398, 0.7255], ["O", 0.9224, 0.9024, 0.8747], ["O", 0.8049, 0.1635, 0.6247], ["O", 0.3516, 0.6906, 0.9596], ["Si", 0.1347, 0.2918, 0.6543], ["Sr", 0.169, 0.054, 0.8834], ["Si", 0.4817, 0.8696, 0.6367], ["O", 0.8816, 0.2857, 0.9187], ["O", 0.5061, 0.3597, 0.7091], ["O", 0.9003, 0.8942, 0.9648], ["Si", 0.7261, 0.4684, 0.9485]]}, "definitions": "The barrier for holes is the channel's valence edge less the insulator's, and that for electrons is the insulator's conduction edge less the channel's. By our own rule, the glass's valence edge passes over one filled level for every 20 anions, which in oxides usually puts it 0.2 to 0.7 eV under the highest, and with nitrogen can put it further. Its conduction edge passes over up to as many empty levels that are spread over fewer than ten atoms.", "run_times": ["r²SCAN and HSE06 on the channel's crystal (4 atoms): 11 s on 16 vCPUs (Intel Xeon).", "melt, quench and vibrations of the glass with PET-MAD, 6 runs (108 atoms): 1,005 to 2,732 s each on 4 vCPUs (AMD EPYC, Intel Xeon).", "r²SCAN relaxation of the glass in the DFT code, 6 runs (108 atoms): 101 to 425 s each on 16 vCPUs (AMD EPYC, Intel Xeon).", "levels of the glass in the DFT code, once with HSE06 and twice with dielectric-dependent PBE0, 6 runs (108 atoms): 180 to 678 s each on 16 vCPUs (AMD EPYC, Intel Xeon).", "melt and quench of the insulator on the channel with PET-MAD, 10 runs (293 atoms): 996 to 2,122 s each on 16 vCPUs (AMD EPYC, Intel Xeon).", "r²SCAN relaxation of the stack in the DFT code, 10 runs (383 atoms): 360 to 861 s each on 16 vCPUs (AMD EPYC, Intel Xeon)."]}